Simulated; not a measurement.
{"material": "amorphous Sb₄₀S₃₂Se₂₈", "nominal_atomic_percent": {"S": 32.0, "Sb": 40.0, "Se": 28.0}, "how_its_cells_were_made": "A learned potential (a NEP) cooled 6 melts of about 100 atoms (starting temperature 1200 K) at 0.7 K/ps, under 0.3 GPa, and another, PET-MAD, annealed them. VASP, in r²SCAN+rVV10 without spin, then relaxed each glass's atoms and volume at 0 K. The melts were cooled under a load, which was chosen to bring six trial glasses near their measured densities. So fast a quench leaves more disorder than a real glass has, and the composition may really crystallise or unmix.", "cell": "Number 5 of 6. One cell's values scatter about the glass's.", "atoms_in_the_cell": {"S": 32, "Sb": 40, "Se": 28}, "structure": {"method": "A learned potential's quench, last relaxed in r²SCAN+rVV10 by our DFT code.", "cubic_cell_side_angstrom": 14.31, "positions_angstrom": {"S": [[2.15, 0.61, 9.45], [0.07, 9.45, 1.12], [12.11, 8.62, 9.75], [5.33, 5.16, 14.09], [12.87, 10.71, 4.27], [9.08, 5.14, 0.56], [13.45, 1.95, 7.75], [6.87, 2.26, 3.91], [10.88, 8.07, 6.57], [13.66, 5.18, 0.62], [3.84, 0.53, 3.92], [11.97, 2.55, 5.0], [1.5, 13.34, 1.77], [10.35, 13.59, 13.69], [13.8, 12.42, 13.24], [5.93, 10.9, 10.44], [9.16, 0.48, 5.22], [4.23, 12.38, 7.5], [7.54, 6.12, 11.45], [9.81, 0.61, 10.53], [0.08, 7.88, 6.5], [9.45, 11.34, 4.89], [5.02, 10.52, 1.72], [7.15, 13.44, 2.56], [10.36, 4.11, 11.79], [3.54, 12.35, 13.02], [6.39, 10.5, 5.0], [0.95, 13.45, 6.47], [5.96, 5.59, 8.28], [9.7, 4.87, 4.23], [4.07, 3.87, 5.55], [0.85, 4.42, 6.03]], "Sb": [[8.79, 6.78, 6.74], [3.93, 13.66, 1.67], [6.31, 0.38, 13.41], [10.39, 10.23, 9.05], [0.07, 2.21, 5.28], [4.45, 9.1, 4.47], [7.05, 3.77, 0.92], [11.03, 13.18, 4.73], [6.86, 3.76, 9.74], [10.79, 9.53, 3.68], [12.41, 9.14, 12.2], [6.53, 3.79, 5.84], [13.14, 11.51, 1.73], [14.22, 14.09, 8.66], [3.9, 12.39, 10.43], [8.98, 6.57, 2.55], [12.61, 6.29, 5.96], [0.45, 8.49, 3.38], [11.24, 2.58, 10.08], [7.29, 10.96, 2.77], [6.63, 14.28, 4.8], [3.19, 5.45, 11.3], [7.61, 12.71, 10.68], [2.09, 10.35, 12.82], [3.08, 0.25, 7.19], [9.5, 0.48, 7.79], [2.39, 10.76, 6.95], [11.34, 3.57, 2.86], [11.77, 13.35, 11.7], [5.96, 10.37, 13.7], [11.0, 1.59, 14.21], [0.61, 0.16, 14.09], [6.19, 7.45, 9.9], [0.99, 3.86, 8.48], [13.48, 5.36, 12.47], [4.08, 2.94, 3.27], [1.72, 4.9, 0.97], [5.32, 7.25, 1.08], [0.46, 7.6, 9.01], [9.93, 6.25, 10.61]], "Se": [[9.93, 10.7, 11.52], [0.51, 7.56, 12.08], [11.05, 7.21, 13.1], [7.75, 2.48, 13.07], [4.07, 8.76, 7.02], [2.66, 6.09, 8.74], [4.45, 3.28, 10.72], [8.11, 8.67, 8.51], [7.95, 12.71, 8.12], [9.58, 4.79, 8.16], [13.27, 5.42, 9.1], [6.53, 6.17, 3.27], [6.52, 1.95, 7.69], [9.71, 1.64, 2.15], [4.18, 8.69, 12.87], [5.82, 0.4, 10.83], [2.32, 6.72, 2.72], [1.32, 3.78, 11.86], [13.03, 0.92, 1.39], [2.65, 11.0, 4.35], [7.49, 8.33, 0.01], [2.02, 10.47, 10.19], [13.12, 1.41, 11.54], [1.45, 2.89, 2.67], [11.61, 13.11, 7.3], [10.75, 10.6, 1.26], [12.68, 6.88, 3.38], [4.17, 1.48, 0.1]]}}, "density": {"method": "The volume that VASP's r²SCAN+rVV10 gave after the learned potential's quench.", "known_error": "It was about 4% under the measured density in 32 chalcogenide glasses and films.", "g_per_cm3": 4.59}, "thermal_conductivity": {"method": "Calculated by the harmonic theory of Allen and Feldman, in r²SCAN+rVV10 without spin, by our plane-wave PAW DFT code. That relaxed the cell's atoms again at its volume, to 0.003 eV/Å, and found its force constants by perturbation theory, at 300 eV and Γ. They were interpolated to 4×4×4 wavevectors, with the long-ranged forces of the Born charges. A mode's diffusivity sums its couplings to the others by the heat flux, and we gave that sum's delta function a Gaussian's standard deviation of 0.39 meV, which is four spacings of the lower half of the modes. The modes have Bose–Einstein statistics, and the structure is frozen at every temperature. Anharmonicity, the long free paths of sound waves, any electrons' heat and a film's interfaces are left out.", "known_error": "It usually reads low, and it failed its check on changes. For about 35 chalcogenide glasses and films at room temperature, it gave a median of about 0.75 of the measured value, and 0.6 to 1.15 for eight in ten. Most bulk selenides read about 0.7, as did Ge₂Sb₂Te₅, the best-measured film, while one laboratory's films and two Te-rich glasses mostly read high. It followed the changes among bulk Ge–Ga–Se glasses, but among like tellurides it did worse than assuming none. Other temperatures are unchecked, and many such glasses soften or crystallise below 600 K.", "cautions": ["Some of these results are doubtful; see the notes after them."], "at_300_k_w_per_m_k": 0.187, "along_x_y_and_z_at_300_k_w_per_m_k": [0.185, 0.182, 0.194], "by_temperature_w_per_m_k": {"100 K": 0.16, "150 K": 0.174, "200 K": 0.181, "250 K": 0.185, "300 K": 0.187, "400 K": 0.189, "500 K": 0.19, "600 K": 0.191}, "notes_on_the_results": {"cautions": ["In this cell, some interpolated modes away from Γ are imaginary, and are left out."]}}, "dielectric_response": {"method": "Perturbation theory in r²SCAN+rVV10 by our DFT code, on one shifted k-point, with the ions' part from the harmonic modes at Γ. One soft mode can dominate that part in a cell.", "known_error": "These weren't checked against measurements, and defect levels in a quenched cell's gap can inflate them. In 99 chalcogenide cells the electronic constant was a median 6% above that of a method in VASP, and the static one 9%.", "electronic_dielectric_constant": 9.02, "static_dielectric_constant": 27.3, "mean_born_charges_e": {"S": -2.23, "Sb": 3.25, "Se": -2.1}}, "run_times": ["r²SCAN+rVV10 relaxation, perturbation theory with a field and Allen–Feldman sums in our DFT code (100 atoms): 982 s on 16 vCPUs (AMD EPYC)."]}